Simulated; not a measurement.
{"material": "monolayer α-In₂Se₃ (octahedral In down) on Pd(110)", "family": "contacts to monolayer semiconductors", "design": {"channel": "octa-down-In2Se3", "contact": "Pd", "face": "(110)"}, "system": "monolayer α-In₂Se₃ (octahedral In down) on Pd(110)", "channel": "α-In₂Se₃ (octahedral In down)", "contact": "Pd", "contact_structure": "fcc", "contact_face": "(110)", "method": "One unstrained sheet on a slab of the contact, relaxed in r²SCAN+rVV10 by our DFT code, with 0.1 eV of Gaussian smearing, from a structure that the learned potential PET-MAD had chosen and relaxed. The Fermi level and the electrostatic potential are from r²SCAN+rVV10 single points in our DFT code. The work of separation is from r²SCAN+rVV10 single points on the whole and its two parts, in our DFT code. The free sheet's HSE06 band edges, from our DFT code, with corrections for spin–orbit coupling and the k-mesh from r²SCAN+rVV10 in VASP 6.6.1 (our patched build), are placed by the electrostatic potential at the sheet's innermost atoms. The values are the cells' weighted mean. The sheet can shift the work function even of this contact's underside, so that is taken from a single point on each bare slab, with the contact's atoms left in place, in r²SCAN+rVV10 in our DFT code. The change in the vacuum level is counted from that bare underside too, so it includes any change that the sheet makes by moving the contact's top atoms.", "check_against_measurements": {"summary": "Against published spectra of 18 monolayers on clean conductors (such as those of Bruix et al.), hole barriers were 0.20 eV off (root mean square, and 0.64 at worst), and the change from one channel to another 0.13 eV off, while three monolayer transistors' electron barriers (Xing et al. and Liu et al.) were 0.16 to 0.63 eV under the calculated ones. The change from one contact to another is much less sure: in those spectra it was 0.23 eV off, no better than predicting no change (0.20), and in devices, mostly of thicker flakes that were calculated as one sheet, it was 0.34 eV off against 0.42, a gain that rests on one laboratory's series, with only 5 of 14 large calculated changes measured at half their size or more. One more measured contact gave no result, as its relaxation didn't settle. A later comparison, with one spectrum each of MoSSe, WSSe, PtTe₂, phosphorene, arsenene and PbI₂ (such as that of Sakano et al.), was worse: their hole barriers were 0.38 eV off (0.73 for phosphorene), and a change of channel 0.41 eV, against 0.73 for predicting none. Beyond those, only the dichalcogenides of Mo and W, PtSe₂, InSe and GaSe were compared. The other properties, the metallic compounds and most of the other contacts weren't.", "properties": {"electron barrier": {"bar": "missed, with an error of 0.23 eV in a change of contact in spectra, against 0.20 for predicting no change, though it met the bar in devices and, over all the spectra, for a change of channel", "least_change_taken_as_resolved": "0.45 eV"}, "hole barrier": {"bar": "missed, with an error of 0.23 eV in a change of contact in spectra, against 0.20 for predicting no change, though it met the bar in devices and, over all the spectra, for a change of channel", "least_change_taken_as_resolved": "0.45 eV"}}, "failed": {"a barrier's change between two contacts, against spectra": "an error in a change of 0.23 eV, against a bar of 0.40 and 0.20 for predicting no change, though it beat that against devices"}}, "limits": "This is an ideal, clean and static contact to an undoped sheet, unlike a metal that is evaporated straight onto one. The free sheet's edges are moved rigidly, which leaves out the contact's screening of the gap and the mixing of their states. Barriers read from transistors can be far lower. Only pure Fe, Co and Ni have spin, and no charge density wave is looked for, though a contact's free top layer can relax into one. A thin slab's work function and the change in its vacuum level swing with its thickness, and the sheet can settle differently on each slab. Here the two slabs' changes are 0.23 eV apart (4.8% of the work function).", "notes": ["its edges are moved with the potential at its middle, so once carriers enter a band that lies on one side, the barriers can be off by about 0.3 eV"], "caution": "Some of these results are doubtful; see the notes after them.", "definitions": "The electron barrier is the sheet's conduction edge less the Fermi level, and the hole barrier the Fermi level less its valence edge. The spacing is between the two facing planes of atoms. The work of separation parts the two without letting either relax.", "free_sheet": {"structure": "α", "lattice_A": [4.028, 4.028], "ionisation_energy_eV": 6.893, "electron_affinity_eV": 5.355}, "values": {"electron_barrier_eV": -0.21, "hole_barrier_eV": 1.748, "work_function_of_slab_underside_eV": 4.829, "vacuum_level_change_on_adding_sheet_eV": -0.719, "rigid_work_of_separation_J_per_m2": 1.856, "spacing_between_outer_planes_A": 1.852}, "cells": [{"contact_thickness": "6 planes", "contact_strains": [0.0356, 0.0147], "area_A2": 56.2, "weight": 0.5, "values": {"electron_barrier_eV": -0.204, "hole_barrier_eV": 1.741, "work_function_of_slab_underside_eV": 4.715, "vacuum_level_change_on_adding_sheet_eV": -0.604, "rigid_work_of_separation_J_per_m2": 1.878, "spacing_between_outer_planes_A": 1.862}, "largest_force_eV_per_A": 0.007, "structure_from_learned_potential": {"cell_A": [[4.028, 0.0, 0.0], [0.0, 13.953, 0.0], [0.0, 0.0, 29.477]], "symbols": ["Se", "In", "Se", "In", "Se", "Se", "In", "Se", "In", "Se", "Se", "In", "Se", "In", "Se", "Se", "In", "Se", "In", "Se", "Pd", "Pd", "Pd", "Pd", "Pd", "Pd", "Pd", "Pd", "Pd", "Pd", "Pd", "Pd", "Pd", "Pd", "Pd", "Pd", "Pd", "Pd", "Pd", "Pd", "Pd", "Pd", "Pd", "Pd", "Pd", "Pd", "Pd", "Pd", "Pd", "Pd"], "positions_A": [[2.062, 10.378, 22.396], [2.056, 12.728, 21.223], [2.013, 12.813, 18.694], [4.018, 11.642, 17.023], [2.007, 10.568, 15.361], [4.07, 13.872, 22.477], [4.077, 16.198, 21.268], [4.033, 16.379, 18.718], [6.037, 15.252, 17.137], [4.023, 14.02, 15.853], [2.062, 17.42, 22.425], [2.06, 19.673, 21.048], [2.032, 19.798, 18.51], [4.041, 18.578, 16.88], [2.021, 17.313, 15.282], [4.075, 20.839, 22.288], [4.076, 23.197, 21.142], [4.027, 23.292, 18.575], [6.032, 22.21, 16.932], [4.019, 21.019, 15.565], [0.0, 0.0, 13.521], [0.0, 2.811, 13.762], [0.002, 5.595, 13.612], [0.0, 8.4, 13.567], [-0.008, 11.139, 13.785], [2.012, 12.526, 12.319], [2.013, 1.43, 12.32], [2.014, 4.182, 12.314], [2.014, 6.98, 12.306], [2.012, 9.791, 12.306], [4.028, 11.162, 10.958], [4.028, 0.0, 10.958], [4.028, 2.791, 10.958], [4.028, 5.581, 10.958], [4.028, 8.372, 10.958], [2.014, 9.767, 9.62], [2.014, 12.558, 9.62], [2.014, 1.395, 9.62], [2.014, 4.186, 9.62], [2.014, 6.976, 9.62], [4.028, 8.372, 8.197], [4.028, 11.162, 8.197], [4.028, 0.0, 8.197], [4.028, 2.791, 8.197], [4.028, 5.581, 8.197], [2.014, 6.976, 7.0], [2.014, 9.767, 7.0], [2.014, 12.558, 7.0], [2.014, 1.395, 7.0], [2.014, 4.186, 7.0]]}, "structure_after_dft": {"cell_A": [[4.028, 0.0, 0.0], [0.0, 13.953, 0.0], [0.0, 0.0, 29.477]], "symbols": ["Se", "In", "Se", "In", "Se", "Se", "In", "Se", "In", "Se", "Se", "In", "Se", "In", "Se", "Se", "In", "Se", "In", "Se", "Pd", "Pd", "Pd", "Pd", "Pd", "Pd", "Pd", "Pd", "Pd", "Pd", "Pd", "Pd", "Pd", "Pd", "Pd", "Pd", "Pd", "Pd", "Pd", "Pd", "Pd", "Pd", "Pd", "Pd", "Pd", "Pd", "Pd", "Pd", "Pd", "Pd"], "positions_A": [[2.045, 10.37, 22.379], [2.046, 12.701, 21.18], [2.023, 12.843, 18.658], [4.032, 11.662, 16.999], [2.02, 10.556, 15.322], [4.059, 13.831, 22.455], [4.059, 16.16, 21.239], [4.045, 16.388, 18.696], [6.057, 15.286, 17.105], [4.042, 14.046, 15.827], [2.044, 17.398, 22.391], [2.047, 19.672, 21.052], [2.021, 19.83, 18.528], [4.031, 18.606, 16.898], [2.019, 17.323, 15.228], [4.06, 20.812, 22.324], [4.06, 23.156, 21.14], [4.044, 23.322, 18.577], [6.056, 22.226, 16.942], [4.041, 21.032, 15.567], [0.001, -0.012, 13.492], [0.003, 2.782, 13.731], [0.002, 5.606, 13.602], [0.002, 8.38, 13.546], [0.001, 11.13, 13.749], [2.014, 12.526, 12.334], [2.015, 1.42, 12.329], [2.015, 4.179, 12.353], [2.015, 6.977, 12.306], [2.015, 9.784, 12.326], [4.028, 11.162, 10.949], [4.028, 0.0, 10.949], [4.028, 2.791, 10.949], [4.028, 5.581, 10.949], [4.028, 8.372, 10.949], [2.014, 9.767, 9.636], [2.014, 12.558, 9.636], [2.014, 1.395, 9.636], [2.014, 4.186, 9.636], [2.014, 6.976, 9.636], [4.028, 8.372, 8.206], [4.028, 11.162, 8.206], [4.028, 0.0, 8.206], [4.028, 2.791, 8.206], [4.028, 5.581, 8.206], [2.014, 6.976, 7.03], [2.014, 9.767, 7.03], [2.014, 12.558, 7.03], [2.014, 1.395, 7.03], [2.014, 4.186, 7.03]]}}, {"contact_thickness": "7 planes", "contact_strains": [0.0356, 0.0147], "area_A2": 56.2, "weight": 0.5, "values": {"electron_barrier_eV": -0.216, "hole_barrier_eV": 1.754, "work_function_of_slab_underside_eV": 4.943, "vacuum_level_change_on_adding_sheet_eV": -0.835, "rigid_work_of_separation_J_per_m2": 1.834, "spacing_between_outer_planes_A": 1.843}, "largest_force_eV_per_A": 0.012, "structure_from_learned_potential": {"cell_A": [[4.028, 0.0, 0.0], [0.0, 13.953, 0.0], [0.0, 0.0, 30.846]], "symbols": ["Se", "In", "Se", "In", "Se", "Se", "In", "Se", "In", "Se", "Se", "In", "Se", "In", "Se", "Se", "In", "Se", "In", "Se", "Pd", "Pd", "Pd", "Pd", "Pd", "Pd", "Pd", "Pd", "Pd", "Pd", "Pd", "Pd", "Pd", "Pd", "Pd", "Pd", "Pd", "Pd", "Pd", "Pd", "Pd", "Pd", "Pd", "Pd", "Pd", "Pd", "Pd", "Pd", "Pd", "Pd", "Pd", "Pd", "Pd", "Pd", "Pd"], "positions_A": [[4.027, 13.911, 23.846], [4.026, 16.235, 22.635], [4.031, 16.377, 20.082], [6.044, 15.233, 18.514], [4.029, 14.017, 17.214], [6.041, 17.459, 23.789], [6.04, 19.712, 22.407], [6.048, 19.796, 19.867], [8.061, 18.57, 18.231], [6.046, 17.297, 16.646], [4.028, 20.879, 23.645], [4.026, 23.239, 22.497], [4.031, 23.291, 19.928], [6.043, 22.195, 18.29], [4.029, 21.008, 16.918], [6.041, 24.367, 23.757], [6.039, 26.722, 22.589], [6.044, 26.754, 20.058], [8.061, 25.587, 18.368], [6.046, 24.504, 16.711], [0.001, -0.001, 14.881], [-0.0, 2.802, 15.126], [0.001, 5.58, 14.969], [-0.001, 8.406, 14.928], [-0.002, 11.144, 15.146], [2.014, 12.526, 13.686], [2.014, 1.431, 13.688], [2.014, 4.18, 13.682], [2.014, 6.979, 13.678], [2.013, 9.791, 13.675], [4.028, 11.162, 12.309], [4.028, 0.0, 12.309], [4.028, 2.791, 12.309], [4.028, 5.581, 12.309], [4.028, 8.372, 12.309], [2.014, 9.767, 10.97], [2.014, 12.558, 10.97], [2.014, 1.395, 10.97], [2.014, 4.186, 10.97], [2.014, 6.976, 10.97], [4.028, 8.372, 9.625], [4.028, 11.162, 9.625], [4.028, 0.0, 9.625], [4.028, 2.791, 9.625], [4.028, 5.581, 9.625], [2.014, 6.976, 8.216], [2.014, 9.767, 8.216], [2.014, 12.558, 8.216], [2.014, 1.395, 8.216], [2.014, 4.186, 8.216], [4.028, 5.581, 7.0], [4.028, 8.372, 7.0], [4.028, 11.162, 7.0], [4.028, 13.953, 7.0], [4.028, 2.791, 7.0]]}, "structure_after_dft": {"cell_A": [[4.028, 0.0, 0.0], [0.0, 13.953, 0.0], [0.0, 0.0, 30.846]], "symbols": ["Se", "In", "Se", "In", "Se", "Se", "In", "Se", "In", "Se", "Se", "In", "Se", "In", "Se", "Se", "In", "Se", "In", "Se", "Pd", "Pd", "Pd", "Pd", "Pd", "Pd", "Pd", "Pd", "Pd", "Pd", "Pd", "Pd", "Pd", "Pd", "Pd", "Pd", "Pd", "Pd", "Pd", "Pd", "Pd", "Pd", "Pd", "Pd", "Pd", "Pd", "Pd", "Pd", "Pd", "Pd", "Pd", "Pd", "Pd", "Pd", "Pd"], "positions_A": [[4.03, 13.847, 23.814], [4.03, 16.18, 22.602], [4.03, 16.406, 20.056], [6.044, 15.291, 18.479], [4.03, 14.066, 17.19], [6.044, 17.427, 23.745], [6.044, 19.686, 22.38], [6.043, 19.834, 19.854], [8.057, 18.602, 18.222], [6.042, 17.321, 16.571], [4.03, 20.83, 23.648], [4.03, 23.178, 22.476], [4.029, 23.334, 19.912], [6.043, 22.232, 18.286], [4.029, 21.037, 16.914], [6.044, 24.339, 23.721], [6.044, 26.677, 22.532], [6.043, 26.799, 20.008], [8.056, 25.626, 18.334], [6.042, 24.507, 16.648], [0.0, -0.011, 14.858], [0.001, 2.773, 15.089], [0.0, 5.599, 14.964], [0.001, 8.399, 14.909], [0.001, 11.15, 15.119], [2.014, 12.533, 13.694], [2.014, 1.414, 13.689], [2.014, 4.179, 13.72], [2.014, 6.981, 13.674], [2.014, 9.789, 13.69], [4.028, 11.162, 12.313], [4.028, 0.0, 12.313], [4.028, 2.791, 12.313], [4.028, 5.581, 12.313], [4.028, 8.372, 12.313], [2.014, 9.767, 10.98], [2.014, 12.558, 10.98], [2.014, 1.395, 10.98], [2.014, 4.186, 10.98], [2.014, 6.976, 10.98], [4.028, 8.372, 9.653], [4.028, 11.162, 9.653], [4.028, 0.0, 9.653], [4.028, 2.791, 9.653], [4.028, 5.581, 9.653], [2.014, 6.976, 8.228], [2.014, 9.767, 8.228], [2.014, 12.558, 8.228], [2.014, 1.395, 8.228], [2.014, 4.186, 8.228], [4.028, 5.581, 7.056], [4.028, 8.372, 7.056], [4.028, 11.162, 7.056], [4.028, 13.953, 7.056], [4.028, 2.791, 7.056]]}}], "notes_on_the_results": {"notes": ["in the first cell, the atoms of the sheet's lowest plane lie from 1.60 to 2.20 Å over the contact's top plane, and the barriers are means over places that differ by up to 0.28 eV", "in the second cell, the atoms of the sheet's lowest plane lie from 1.58 to 2.20 Å over the contact's top plane, and the barriers are means over places that differ by up to 0.28 eV", "the sheet is polar, so its ionisation energy and affinity are those of the side that faces the contact; on the free sheet's far side the vacuum level differs from that side's by −1.36 eV, in r²SCAN+rVV10", "in the slab's own method the sheet's conduction edge lies at −0.34 eV from the Fermi level, so with 0.1 eV of smearing electrons enter that band and hold the Fermi level there; the electron barrier uses HSE06's edge with its spin–orbit shift, which lies at +0.13 eV from that one", "the sheet is chemically bound, by over 1 J/m², so mixed states may lie in its gap, and the barriers only say where the free sheet's edges would lie"]}, "run_times": ["starting structure from the learned potential PET-MAD, 2 runs (50 to 55 atoms): 39 to 48 s each on 16 vCPUs (Intel Xeon).", "r²SCAN+rVV10 relaxation in our DFT code, 2 runs (50 to 55 atoms): 603 to 947 s each on 16 vCPUs (Intel Xeon).", "r²SCAN+rVV10 single point in our DFT code, 2 runs (50 to 55 atoms): 262 to 275 s each on 16 vCPUs (Intel Xeon).", "r²SCAN+rVV10 single points on the whole and its two parts in our DFT code, 2 runs (50 to 55 atoms): 163 to 707 s each on 16 vCPUs (AMD EPYC, Intel Xeon).", "single point in r²SCAN+rVV10, in our DFT code, 2 runs (30 to 35 atoms): 52 to 292 s each on 8 vCPUs (AMD EPYC, Intel Xeon)."]}